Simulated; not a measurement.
{"material": "amorphous As₁₁Ge₁₁Se₆₂Te₁₆", "family": "infrared chalcogenide glasses", "design": {"base": "Se", "second": "Te", "second_percent": 16, "third": "Ge", "third_percent": 11, "fourth": "As", "fourth_percent": 11}, "nominal_atomic_percent": {"As": 11.0, "Ge": 11.0, "Se": 62.0, "Te": 16.0}, "method": "One cell of this glass, which learned potentials quenched from the melt and DFT then relaxed. One cell's values scatter about the glass's. The melts were cooled under a load, which was chosen to bring six trial glasses near their measured densities. So fast a quench leaves more disorder than a real glass has, and the composition may really crystallise or unmix. VASP then calculated the cells in r²SCAN+rVV10 at one k-point, without spin. A cell counts as relaxed if no force is over 0.15 eV/Å. A learned potential proposes how the ions follow a strain or a field, and directions in which it slides are pinned. That can leave one cell's modulus a fifth too high. The moduli are Voigt's averages, an upper bound. Neighbours are counted within 0.4 Å of the sum of their covalent radii but not across four-membered rings, and their means are over the atoms. The mean bond length averages each kind of bond's median. The formation energy is from the elements' crystals and molecules, whose runs had their own cutoff and k-meshes, with no correction. The electrons' responses are plain r²SCAN's. The spectrum is of independent electrons on a finer mesh, with the empty bands raised by HSE06's shift. Tauc's line is fitted where α is 100,000 to 400,000 per cm. The index is at 1550 nm, from that spectrum alone. The index leaves out the defects' absorption, below the Tauc gap or under 0.25 eV in r²SCAN. A nearly gapless cell's index can be a fifth from the others'.", "check_against_measurements": {"summary": "Against measurements on chalcogenide films and glasses, this method's mean error, and its root-mean-square error in a change, were: density 3% low and 4% (32 cases, and 1 with no value); Young's modulus 14% low and 20% (32 cases); index 7% high and 11% (18 cases); dielectric constant κ 4% high and 24% (8 cases, and 2 with no value); Tauc gap 22% low and 29% (27 cases). Over amorphous materials of all sorts, they were 1% high and 2% for 50 bond lengths, and 1% high and 13% for 53 coordination numbers. Between like materials the Tauc gap did no better than predicting no change. There were too few cases to judge dielectric constant κ. No formation energy or thermal conductivity was compared.", "properties": {"density": {"bar": "met", "least_change_taken_as_resolved": "10%"}, "Young's modulus": {"bar": "missed, with an error in a change of 20%, against a bar of 13% and 44% for predicting no change", "least_change_taken_as_resolved": "22%"}, "refractive index": {"bar": "missed, with an error in a change of 11%, against a bar of 3.5% and 22% for predicting no change", "least_change_taken_as_resolved": "13%"}, "mean bond length": {"bar": "missed, with an error in a change of 2.7% among films, against a bar of 2% and 22% for predicting no change", "least_change_taken_as_resolved": "4%"}, "mean coordination number": {"bar": "missed, with an error in a change of 13% (15% among films), against a bar of 10% and 69% for predicting no change", "least_change_taken_as_resolved": "17%"}}, "failed": {"Tauc gap, between like materials": "an error in a change of 29%, against a bar of 9% and 24% for predicting no change"}}, "atoms_in_the_cell": {"As": 10, "Ge": 11, "Se": 61, "Te": 16}, "density_g_per_cm3": 4.601, "youngs_modulus_gpa": 14.343, "mean_coordination": 2.327, "mean_bond_length_angstrom": 2.448, "formation_energy_ev_per_atom": -0.043, "bulk_modulus_gpa": 12.84, "shear_modulus_gpa": 5.458, "failures": [], "structure_from_the_learned_potential": {"cubic_cell_side_angstrom": 14.451, "positions_angstrom": {"As": [[2.182, 12.652, 2.046], [11.531, 13.195, 0.418], [1.941, 3.452, 10.24], [2.711, 5.665, 3.578], [6.51, 3.154, 14.388], [12.697, 9.759, 5.432], [14.068, 5.447, 0.183], [11.108, 0.256, 3.325], [9.062, 0.153, 6.402], [8.911, 9.847, 3.556]], "Ge": [[6.871, 12.367, 7.222], [0.617, 9.775, 8.071], [10.031, 5.696, 11.389], [3.651, 13.537, 6.324], [4.469, 0.79, 13.056], [11.392, 14.394, 11.455], [0.696, 10.574, 0.278], [4.131, 10.077, 7.149], [3.741, 8.434, 13.232], [9.606, 2.537, 9.328], [12.028, 9.404, 1.863]], "Se": [[12.419, 11.142, 3.471], [8.792, 7.45, 3.842], [6.001, 9.034, 13.956], [7.362, 12.96, 5.038], [4.081, 8.154, 10.874], [8.941, 5.649, 0.279], [7.04, 7.289, 5.466], [13.164, 0.929, 12.697], [0.507, 12.929, 0.328], [10.255, 12.798, 12.858], [6.016, 2.565, 2.258], [4.574, 0.356, 4.538], [4.363, 3.136, 13.309], [14.316, 11.26, 6.369], [9.673, 13.315, 1.955], [13.543, 9.746, 9.913], [0.115, 3.034, 8.742], [10.565, 4.719, 9.311], [0.757, 7.448, 7.38], [10.951, 1.411, 7.81], [3.167, 7.937, 4.369], [2.65, 10.701, 8.906], [11.581, 6.773, 6.154], [11.07, 13.629, 5.47], [12.975, 9.77, 14.163], [5.105, 13.626, 8.17], [7.822, 5.948, 7.169], [10.575, 10.513, 6.477], [6.566, 10.377, 3.161], [0.413, 7.197, 1.633], [14.208, 3.342, 2.951], [8.156, 7.168, 11.094], [12.458, 13.6, 9.5], [6.6, 5.543, 14.38], [6.398, 10.115, 7.855], [8.768, 13.209, 8.37], [1.581, 10.31, 2.438], [2.29, 10.334, 12.974], [12.788, 7.338, 2.803], [9.548, 1.432, 11.414], [6.212, 0.098, 11.582], [11.86, 7.129, 11.803], [9.713, 9.439, 1.301], [0.902, 13.761, 3.775], [3.549, 1.848, 9.538], [2.299, 0.052, 12.53], [7.264, 2.696, 8.972], [13.422, 5.422, 11.084], [2.341, 14.389, 10.131], [3.182, 5.053, 8.91], [13.055, 6.737, 8.021], [9.299, 1.866, 3.43], [3.871, 7.733, 6.628], [1.037, 3.681, 1.029], [3.213, 6.661, 0.166], [9.725, 4.1, 13.146], [3.672, 11.385, 5.255], [4.138, 4.401, 5.023], [1.541, 14.141, 7.219], [11.858, 1.159, 0.166], [5.067, 0.01, 0.747]], "Te": [[1.188, 2.253, 6.503], [4.975, 5.805, 10.535], [2.383, 1.374, 3.653], [9.741, 10.747, 10.149], [9.921, 8.748, 8.202], [0.486, 5.018, 4.869], [7.247, 3.444, 6.518], [6.235, 4.757, 3.597], [5.642, 12.105, 11.832], [5.322, 8.491, 1.972], [14.073, 12.041, 10.829], [10.42, 4.112, 3.431], [11.486, 4.184, 6.008], [0.992, 6.12, 12.548], [5.805, 11.996, 0.169], [9.294, 9.095, 12.308]]}}, "structure_relaxed_by_dft": {"cubic_cell_side_angstrom": 14.477, "positions_angstrom": {"As": [[2.094, 12.739, 2.07], [11.457, 13.195, 0.373], [1.848, 3.494, 10.3], [2.751, 5.656, 3.572], [6.592, 3.093, 14.447], [12.687, 9.799, 5.477], [14.142, 5.559, 0.12], [11.096, 0.204, 3.302], [9.073, 0.144, 6.325], [8.952, 9.676, 3.605]], "Ge": [[6.868, 12.428, 7.182], [0.594, 9.816, 8.09], [10.036, 5.813, 11.486], [3.623, 13.583, 6.333], [4.606, 0.635, 13.044], [11.394, 14.431, 11.445], [0.692, 10.603, 0.282], [4.082, 10.117, 7.091], [3.766, 8.5, 13.21], [9.624, 2.596, 9.334], [12.134, 9.361, 1.922]], "Se": [[12.277, 11.148, 3.516], [8.697, 7.296, 3.904], [6.058, 8.965, 13.932], [7.449, 13.011, 4.997], [4.168, 8.191, 10.862], [8.873, 5.719, 0.34], [6.856, 7.253, 5.46], [13.168, 0.881, 12.73], [0.383, 12.951, 0.379], [10.155, 12.858, 12.816], [6.075, 2.518, 2.308], [4.55, 0.352, 4.523], [4.485, 2.985, 13.296], [14.331, 11.304, 6.371], [9.612, 13.302, 1.936], [13.603, 9.758, 9.988], [0.057, 3.082, 8.76], [10.313, 4.901, 9.309], [0.631, 7.481, 7.395], [10.999, 1.514, 7.803], [3.053, 7.954, 4.355], [2.648, 10.77, 8.872], [11.452, 6.896, 6.204], [11.139, 13.679, 5.469], [13.024, 9.715, 14.216], [5.114, 13.684, 8.15], [7.571, 5.979, 7.236], [10.655, 10.651, 6.643], [6.642, 10.341, 3.131], [0.556, 7.243, 1.627], [14.291, 3.298, 2.744], [8.17, 7.305, 11.207], [12.531, 13.568, 9.535], [6.56, 5.477, 14.36], [6.378, 10.152, 7.746], [8.808, 13.253, 8.316], [1.522, 10.381, 2.476], [2.359, 10.447, 13.056], [13.012, 7.37, 2.92], [9.617, 1.537, 11.439], [6.273, 14.469, 11.463], [11.899, 7.216, 11.861], [9.808, 9.181, 1.388], [0.861, 13.833, 3.814], [3.489, 1.882, 9.638], [2.431, 14.363, 12.621], [7.271, 2.622, 8.93], [13.387, 5.477, 11.102], [2.34, 14.402, 10.199], [3.166, 5.067, 8.989], [12.946, 6.86, 8.096], [9.376, 1.916, 3.429], [3.682, 7.774, 6.653], [1.123, 3.754, 0.873], [3.193, 6.705, 0.062], [9.78, 4.211, 13.242], [3.69, 11.451, 5.198], [4.151, 4.373, 5.038], [1.522, 14.177, 7.245], [11.808, 1.133, 0.137], [5.372, 14.335, 0.685]], "Te": [[1.184, 2.302, 6.535], [4.959, 5.789, 10.612], [2.371, 1.405, 3.679], [9.915, 10.762, 10.218], [9.833, 8.806, 8.228], [0.484, 4.906, 4.771], [7.224, 3.445, 6.516], [6.194, 4.771, 3.546], [5.864, 12.003, 11.747], [5.375, 8.488, 1.949], [14.141, 12.064, 10.89], [10.92, 3.903, 3.611], [11.329, 4.277, 6.337], [0.993, 6.251, 12.485], [6.14, 11.921, 0.045], [9.321, 9.224, 12.412]]}}, "run_times": ["melt and quench on a learned NEP in LAMMPS, and an anneal on PET-MAD-S 1.6, 6 runs (98 to 102 atoms): 1,117 to 1,176 s each on 4 vCPUs (AMD EPYC).", "r²SCAN+rVV10 relaxation in VASP, 6 runs (98 to 102 atoms): 499 to 1,774 s each on 16 vCPUs (AMD EPYC).", "r²SCAN response to a field in VASP, 4 runs (98 to 102 atoms): 2,394 to 2,899 s each on 16 vCPUs (AMD EPYC).", "r²SCAN+rVV10 force constants in VASP, 4 runs (98 to 102 atoms): 573 to 830 s each on 16 vCPUs (AMD EPYC).", "r²SCAN+rVV10 elastic constants in VASP, 6 runs (98 to 102 atoms): 970 to 3,338 s each on 16 vCPUs (AMD EPYC, Intel Xeon).", "HSE06 levels in VASP, 4 runs (98 to 102 atoms): 164 to 298 s each on 16 vCPUs (AMD EPYC).", "r²SCAN optical spectrum in VASP, 4 runs (98 to 102 atoms): 467 to 1,035 s each on 16 vCPUs (AMD EPYC, Intel Xeon)."]}